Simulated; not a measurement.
{"formula": "La2PdO4", "space_group": "I4/mmm", "property": "Bader charges", "method": {"name": "r²SCAN, with Bader's analysis of the density", "program": "our DFT code", "known_error": "In our tests on over 100 crystals, our DFT code's and VASP's mean charges of an element differed by 0.01 e in the median, and by about 0.3 e at most, in perchlorates, where our DFT code's match a calculation with all the electrons."}, "notes": ["Sites are numbered by element in the order of the structure's list, and are given only where an element's atoms differ by 0.05 e or more.", "A Bader charge is not an oxidation state: in a salt it's usually smaller, and in an alloy it also counts how the atoms share the space.", "Our own script averages the atoms' charges, and gives any maximum of the density on a bond between two like atoms of a non-metal or metalloid to those atoms.", "Electrons between the atoms, as in an electride, count as an atom's unless the density has a maximum there.", "The remaining notes are on the crystal's structure and ground state.", "A real form can lie above another if it is made at high pressure or temperature. DFT can also misrank two forms, as r²SCAN puts rutile above anatase, and hcp Co above bcc."], "caution": "The crystal's structure or ground state is in some doubt; see the notes after the results.", "values": {"mean_charges_e": {"La": 2.11, "Pd": 0.82, "O": -1.26}, "charges_of_unlike_sites_e": {"O1": -1.16, "O2": -1.35}, "mean_basin_volumes_Å3": {"La": 18.0, "Pd": 17.2, "O": 12.7}}, "structure": {"cell": {"a": 4.064, "c": 12.59}, "sites": [["La", "4e", 0, 0, 0.3493], ["Pd", "2a", 0, 0, 0], ["O", "4c", 0, 0.5, 0], ["O", "4d", 0, 0.5, 0.25]], "relaxed_in": "r²SCAN", "starting_structure": "a measured one from the Crystallography Open Database"}, "ground_state": {"method": "r²SCAN", "program": "our DFT code", "energy_above_hull_meV_per_atom": 43, "magnetic_order": "none"}, "notes_on_the_results": {"notes": ["The remaining notes are on the crystal's structure and ground state.", "Another structure of this formula, one from Alexandria in space group Cmce, lies 18 meV per atom below the crystal."]}, "run_times": {"this_property": ["Our DFT code, r²SCAN single point with Bader charges (7 atoms, 864 k-points): 18 s on 4 vCPUs (Intel Xeon)."]}}